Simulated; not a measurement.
{"formula": "NiFe2Br6Cl2", "space_group": "P-3", "property": "one free layer's structure and bands, and the energy to peel it off the crystal", "method": {"name": "r²SCAN+U+rVV10 (U = 2.4 eV on Ni and 2.5 eV on Fe), with HSE06 for the gap that is marked so", "program": "dft", "known_error": "Layers with moments or a Hubbard U are all but untested against measurement, and in our tests of r²SCAN+rVV10 on others its exfoliation energies lay within the wide scatter of measurements for three crystals and 35% under the one measurement for a fourth, the gaps of 11 monolayers were on average a fifth narrower than tunnelling spectra give on a substrate (which itself narrows them), and the ionisation energies of three dichalcogenides were within 0.15 eV of the usual values on a substrate, so that with the narrow gaps their affinities came out 0.4 to 0.6 eV too large, while wide-gap BN's ionisation energy was 1.5 eV too small. Those tests were all without HSE06."}, "notes": ["The layer's gap and levels depend on the Hubbard U, and on the program: in our tests on three such layers, two programs' gaps differed by 0.03 to 0.5 eV.", "The layer's values leave out spin–orbit coupling.", "The free layer keeps the order of spins that it has within the crystal, and no other was tried.", "The shortest contact between the crystal's layers is Br–Cl.", "The layer was relaxed with about 14 Å of vacuum between its images, keeping its symmetry, and wasn't tested for distortions or unstable vibrations. Its cell is converged to about 0.3% by its stress, with any steps made between relaxations in fixed cells.", "The space group and the ground state are the bulk crystal's, as are the sizes of the errors in the later notes, though their warnings about the method hold for the layer too.", "The remaining notes are on the crystal's structure and ground state.", "In our tests on five chlorides and bromides, the gap in r²SCAN with a U was up to 1.5 eV too narrow.", "r²SCAN+U+rVV10 can choose the wrong magnetic order, or give one to a crystal that really has none."], "caution": "Some of these results are doubtful; see the notes after them.", "structure": {"free_layer": {"layer_group_in_its_standard_setting": "p-3", "cell": {"a": 6.486, "b": 6.486, "gamma": 120.0}, "columns": ["element", "x", "y", "height_Å", "moment_within_its_sphere_μB"], "atoms": [["Ni", 0.0, 0.0, 0.0, 1.58], ["Fe", 0.3333, 0.6667, -2.263, -3.78], ["Fe", 0.6667, 0.3333, 2.263, -3.78], ["Br", 0.3244, 0.0115, -1.505, -0.08], ["Br", 0.6871, 0.6756, -1.505, -0.08], ["Br", 0.9885, 0.3129, -1.505, -0.08], ["Br", 0.0115, 0.6871, 1.505, -0.08], ["Br", 0.3129, 0.3244, 1.505, -0.08], ["Br", 0.6756, 0.9885, 1.505, -0.08], ["Cl", 0.3333, 0.6667, -4.396, -0.21], ["Cl", 0.6667, 0.3333, 4.396, -0.21]], "relaxed_in": "r²SCAN+U+rVV10 (U = 2.4 eV on Ni and 2.5 eV on Fe)"}, "bulk_crystal": {"cell": {"a": 6.486, "c": 8.924}, "sites": [["Ni", "1a", 0, 0, 0], ["Fe", "2d", "1/3", "2/3", 0.2539], ["Br", "6g", -0.0103, 0.313, 0.1687], ["Cl", "2d", "1/3", "2/3", 0.4938]], "relaxed_in": "r²SCAN+U+rVV10 (U = 2.4 eV on Ni and 2.5 eV on Fe)", "starting_structure": "a calculated one from the Alexandria database"}}, "values": {"exfoliation_energy_meV_per_Å2": 11.8, "exfoliation_energy_meV_per_atom": 39, "layer_band_gap_eV": 1.96, "layer_gap_is_direct": false, "layer_least_direct_gap_within_one_spin_eV": 2.24, "layer_valence_top_at": "Γ", "layer_conduction_bottom_at": "a point near K", "layer_band_gap_hse06_eV": 2.67, "layer_ionisation_energy_eV": 7.9, "layer_electron_affinity_eV": 5.95, "layer_magnetic_order": "ferrimagnetic", "layer_net_moment_μB_per_formula_unit": 8.0, "layer_thickness_between_outermost_nuclei_Å": 8.79, "layer_strain_when_freed_percent": 0.0, "layer_spacing_in_the_crystal_Å": 8.92, "shortest_contact_between_layers_Å": 3.71}, "ground_state": {"method": "r²SCAN+U+rVV10", "program": "dft", "energy_above_hull_meV_per_atom": 98, "magnetic_order": "ferrimagnetic"}, "notes_on_the_results": {"notes": ["The edges of the layer's gap belong to opposite spins.", "Where the edges lie is less sure than the gap, since other valleys may come close.", "In HSE06, by the DFT code, at the same positions and without spin–orbit coupling, the layer's gap is 2.67 eV. The crystal's gap in HSE06 is 2.62 eV."]}, "run_times": {"this_property": ["r²SCAN+U+rVV10 single point, 6 runs (11 atoms, spin-polarised): from 18 s to 37 s (both of those: 48 k-points) on 4 vCPUs (Intel Xeon), summing to 2.7 min.", "r²SCAN+U+rVV10 single point (11 atoms, 48 k-points, spin-polarised): 22 s on 16 vCPUs (Intel Xeon).", "r²SCAN+U+rVV10 relaxation in a fixed cell (11 atoms, 16 k-points, spin-polarised, cell with vacuum, 4 steps): 24 s on 16 vCPUs (Intel Xeon).", "r²SCAN+U+rVV10 single point with band energies, 3 runs (11 atoms, 16 k-points, spin-polarised, cell with vacuum): from 15 s (bands at 21 k-points) to 34 s (bands at 42 k-points) on 16 vCPUs (Intel Xeon), summing to 69 s.", "HSE06 single point with band energies (11 atoms, 16 k-points, bands at 3 k-points, spin-polarised, cell with vacuum): 61 s on 32 vCPUs (Intel Xeon).", "HSE06 single point with band energies (11 atoms, 24 k-points, bands at 1 k-point, spin-polarised): 48 s on 16 vCPUs (Intel Xeon).", "Together these used 87 vCPU-minutes."]}}